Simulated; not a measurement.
{"formula": "AgCuAl2O4", "space_group": "P-6m2", "property": "phonon spectrum", "method": {"name": "harmonic phonons by finite displacements in r²SCAN", "program": "The DFT code for the forces and phonopy 4.13 for the interpolation, with our own scripts for the force constants and sums", "known_error": "In our tests of r²SCAN on insulators without moments, the highest optical frequency at Γ, without any longitudinal shift, was typically 1.3% from the measured one (91 crystals) and the entropy at 298 K 1.2% (62), with nine in ten within about 6 and 4%, but one soft polar mode was 30% too low."}, "notes": ["The force constants are from frozen waves at 8 distinct wavevectors, on a superlattice that is at least 11 Å across.", "The LO–TO splitting is from Born charges and ε∞ found by perturbation theory with r²SCAN.", "The optical frequencies at Γ are without the shift of the longitudinal modes.", "The sums over the modes are given whether or not the crystal survives to each temperature, and leave out anharmonicity and thermal expansion.", "An instability between the calculated wavevectors could be missed, as could a weak one to a uniform strain.", "The Debye temperature is that of a Debye spectrum with the same mean frequency, and can lie far from the usual one, which rests on the sound waves.", "The dispersion's lines are in the reciprocal axes of the conventional cell, and run from Γ up to the wave that doubles the primitive cell. A point with * is interpolated, which is least sure for the lowest branches, and can make a real mode imaginary. At ζ = 0 the longitudinal modes have their shift for that direction.", "The remaining notes are on the crystal's structure and ground state.", "r²SCAN binds monovalent Cu in oxides too weakly against divalent Cu and the metal, by about 0.1 eV for each Cu atom in our test against measurement. So it makes Cu₂O unstable against CuO and Cu, though the real one is stable.", "r²SCAN puts Cu's and Ag's filled d levels too high, so such a compound's gap is typically 0.8 to 1.5 eV too narrow, and can close."], "structure": {"cell": {"a": 2.864, "c": 11.775}, "sites": [["Ag", "1a", 0, 0, 0], ["Cu", "1d", "1/3", "2/3", 0.5], ["Al", "2i", "2/3", "1/3", 0.2606], ["O", "2g", 0, 0, 0.1794], ["O", "2h", "1/3", "2/3", 0.3421]], "relaxed_in": "r²SCAN", "starting_structure": "a calculated one from the Open Quantum Materials Database"}, "values": {"has_imaginary_modes": false, "highest_frequency_cm-1": 855, "optical_frequencies_at_gamma_cm-1": [64, 64, 69, 69, 140, 140, 227, 317, 420, 420, 425, 432, 432, 487, 487, 494, 494, 670, 738, 781, 835], "highest_longitudinal_frequency_at_gamma_cm-1": 855, "frequencies_at_zone_boundary_cm-1": {"A": [27, 27, 35, 35, 89, 89, 129, 136, 136, 143, 365, 404, 424, 424, 428, 428, 489, 489, 492, 492, 752, 755, 839, 852], "M": [100, 108, 113, 159, 169, 230, 310, 317, 324, 327, 387, 405, 484, 502, 521, 530, 535, 538, 605, 612, 645, 656, 686, 714], "L": [100, 108, 113, 161, 168, 231, 312, 314, 325, 326, 393, 399, 477, 511, 516, 533, 536, 539, 607, 610, 640, 657, 690, 712]}, "dispersion_cm-1": {"(ζ, 0, 0)": {"ζ = 0": [0, 0, 0, 64, 64, 69, 71, 140, 143, 227, 317, 420, 420, 425, 432, 432, 487, 487, 494, 648, 670, 738, 781, 835], "ζ = 1/8*": [42, 57, 83, 87, 100, 127, 163, 179, 210, 230, 311, 413, 421, 433, 447, 457, 493, 499, 558, 650, 654, 723, 763, 774], "ζ = 1/4": [80, 97, 105, 108, 127, 211, 217, 232, 309, 344, 356, 396, 417, 429, 483, 490, 508, 516, 600, 611, 653, 673, 732, 757], "ζ = 3/8*": [95, 108, 112, 143, 158, 219, 290, 298, 312, 345, 402, 415, 469, 469, 492, 510, 524, 532, 589, 597, 664, 665, 705, 730], "ζ = 1/2": [100, 108, 113, 159, 169, 230, 310, 317, 324, 327, 387, 405, 484, 502, 521, 530, 535, 538, 605, 612, 645, 656, 686, 714]}, "(ζ, ζ, 0)": {"ζ = 0": [0, 0, 0, 64, 64, 69, 71, 140, 143, 227, 317, 420, 420, 425, 432, 432, 487, 487, 494, 648, 670, 738, 781, 835], "ζ = 1/6*": [92, 108, 109, 112, 135, 211, 265, 272, 318, 365, 380, 390, 455, 462, 466, 474, 495, 503, 624, 625, 643, 654, 721, 748], "ζ = 1/4": [108, 111, 121, 151, 154, 223, 305, 321, 384, 393, 458, 463, 476, 481, 489, 497, 506, 507, 607, 610, 639, 650, 687, 715], "ζ = 1/3*": [109, 110, 145, 145, 159, 234, 298, 303, 452, 464, 482, 486, 490, 495, 497, 498, 501, 515, 572, 581, 633, 653, 678, 702], "ζ = 1/2": [100, 108, 113, 159, 169, 230, 310, 317, 324, 327, 387, 405, 484, 502, 521, 530, 535, 538, 605, 612, 645, 656, 686, 714]}, "(0, 0, ζ)": {"ζ = 0": [0, 0, 0, 64, 64, 69, 69, 140, 140, 227, 317, 420, 420, 427, 432, 432, 487, 487, 494, 494, 738, 769, 835, 855], "ζ = 1/8*": [7, 7, 35, 57, 57, 75, 75, 139, 139, 218, 325, 421, 421, 425, 432, 432, 487, 487, 493, 493, 739, 768, 836, 854], "ζ = 1/4*": [15, 15, 48, 48, 69, 82, 82, 138, 138, 196, 341, 418, 422, 422, 430, 430, 488, 488, 493, 493, 743, 764, 837, 854], "ζ = 3/8*": [22, 22, 40, 40, 87, 87, 102, 137, 137, 168, 357, 409, 423, 423, 429, 429, 489, 489, 492, 492, 747, 759, 839, 853], "ζ = 1/2": [27, 27, 35, 35, 89, 89, 129, 136, 136, 143, 365, 404, 424, 424, 428, 428, 489, 489, 492, 492, 752, 755, 839, 852]}}, "density_of_states": {"bin_width_cm-1": 50, "percent_of_modes": [0, 4, 13, 6, 4, 2, 9, 4, 9, 12, 10, 4, 7, 7, 6, 1, 0]}, "mean_frequency_cm-1": 405, "mean_frequency_by_element_cm-1": {"Ag": 141, "Cu": 172, "Al": 423, "O": 520}, "debye_temperature_of_the_mean_frequency_K": 777, "widest_gap_cm-1": 0, "zero_point_energy_meV_per_atom": 75.3, "vibrational_free_energy_meV_per_atom": {"50 K": 75, "100 K": 74, "200 K": 66, "298 K": 52, "600 K": -25, "1000 K": -181}, "vibrational_entropy_J_per_K_mol_atoms": {"50 K": 1.1, "100 K": 4.0, "200 K": 10.6, "298 K": 16.9, "600 K": 31.3, "1000 K": 43.3}, "isochoric_heat_capacity_J_per_K_mol_atoms": {"50 K": 2.5, "100 K": 6.3, "200 K": 13.3, "298 K": 17.8, "600 K": 22.7, "1000 K": 24.1}, "isochoric_specific_heat_at_298_K_J_per_g_K": 0.493, "mean_on_site_force_constant_N_per_m": {"Ag": 163, "Cu": 172, "Al": 319, "O": 275}, "rms_displacement_along_one_axis_at_298_K_Å": {"Ag": 0.074, "Cu": 0.088, "Al": 0.06, "O": 0.064}, "rms_displacement_along_one_axis_at_0_K_Å": {"Ag": 0.036, "Cu": 0.045, "Al": 0.042, "O": 0.048}, "rms_displacement_by_axis_at_298_K_Å": {"Ag": {"c": 0.061, "perpendicular to c": 0.08}, "Cu": {"c": 0.056, "perpendicular to c": 0.101}, "Al": {"c": 0.064, "perpendicular to c": 0.057}, "O": {"c": 0.061, "perpendicular to c": 0.065}}}, "ground_state": {"method": "r²SCAN", "program": "dft", "energy_above_hull_meV_per_atom": 27, "magnetic_order": "none"}, "notes_on_the_results": {"notes": ["The zone's boundary is listed only where a wave doubles the cell. The softest mode there has 38% of its kinetic energy on Cu, 34% on O and 29% on Al, and moves the atoms mostly perpendicular to c.", "The spectrum has no gap wider than 6 cm⁻¹."]}, "run_times": {"this_property": ["r²SCAN single point (8 atoms, 576 k-points): 12 s on 4 vCPUs (AMD EPYC).", "r²SCAN single point, 59 runs: from 7 s (8 atoms, 576 k-points) to 86 s (32 atoms, 144 k-points) on 16 vCPUs, summing to 28 min.", "r²SCAN DFPT permittivity and Born charges with their ground state (8 atoms, 300 k-points, further k-points of its own for the field's response): 16 s on 4 vCPUs (AMD EPYC).", "phonopy, phonon spectrum and thermal properties from given force constants (8 atoms): 3 s on 4 vCPUs (AMD EPYC).", "phonopy, phonon density of states from given force constants (8 atoms): 2 s on 4 vCPUs (Intel Xeon).", "phonopy, phonon dispersion from given force constants (8 atoms): 1 s on 4 vCPUs (Intel Xeon).", "Together these used 7.4 vCPU-hours."]}}